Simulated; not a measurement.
{"formula": "LaAc2ThP4", "space_group": "P2/m", "property": "plasma frequency and Fermi velocity", "method": {"name": "r²SCAN+rVV10", "program": "The DFT code and BoltzTraP2 26.3.1", "known_error": "In our tests on 28 metals, its plasma frequencies missed the measured ones by 13% in the median and were mostly too high, most of all in the magnets Fe and FeSn, at 1.7 and 2.6 times the measured."}, "notes": ["BoltzTraP2 interpolated the bands from 1808 irreducible k-points. The sums over the Fermi surface are at 300 K, without spin–orbit coupling. The plasma frequency is Drude's, unscreened. All electrons are taken to have one mean free path λ, which isn't calculated. Correlations that make electrons heavier are left out."], "structure": {"cell": {"a": 7.467, "b": 4.309, "c": 7.495, "beta": 109.36}, "sites": [["La", "1a", 0, 0, 0], ["Ac", "1f", 0, 0.5, 0.5], ["Ac", "1g", 0.5, 0, 0.5], ["Th", "1e", 0.5, 0.5, 0], ["P", "2m", 0.2614, 0, 0.7677], ["P", "2n", 0.2517, 0.5, 0.2355]], "relaxed_in": "r²SCAN+rVV10", "starting_structure": "a calculated one from the Alexandria database"}, "values": {"plasma_frequency_eV": 3.4, "rms_fermi_velocity_1e5_m_per_s": 7.1, "resistivity_times_mean_free_path_1e-16_ohm_m2": 30.3, "lowest_plasma_frequency_eV": 3.32, "highest_plasma_frequency_eV": 3.46, "resistivity_times_mean_free_path_along_best_axis_1e-16_ohm_m2": 29.2, "resistivity_times_mean_free_path_along_worst_axis_1e-16_ohm_m2": 32.2}, "ground_state": {"method": "r²SCAN+rVV10", "program": "dft", "energy_above_hull_meV_per_atom": 6, "magnetic_order": "none"}, "notes_on_the_results": {"notes": ["The plasma frequency is 3.46 eV at 5° from [101], 3.43 along b and 3.32 at 5° from [10−1], with a root mean square of 3.40. On their own k-mesh, these sums have 0.25 states per eV and atom at the Fermi level.", "The resistivity times λ is 29.2 × 10⁻¹⁶ Ω m² at 5° from [101], 29.6 along b and 32.2 at 5° from [10−1], with a harmonic mean of 30.3."]}, "run_times": {"this_property": ["r²SCAN+rVV10 single point with band energies, 7 runs (8 atoms, 224 k-points): from 20 s (bands at 100 k-points) to 2.5 min (bands at 1,808 k-points) on 16 vCPUs (Intel Xeon), summing to 6.4 min.", "BoltzTraP2, band interpolation and Boltzmann transport, 4 runs (8 atoms, 2 bands): from 3 s (100 irreducible k-points) to 11 s (1,808 irreducible k-points) on 4 vCPUs (Intel Xeon), summing to 21 s.", "Together these used 1.7 vCPU-hours."]}}